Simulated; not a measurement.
{"formula": "Mo2As3", "space_group": "C2/m", "property": "optical response and colour of a metal", "method": {"name": "r²SCAN", "program": "dft", "known_error": "In our tests on 21 metals, its reflectance near 633 nm missed the measured one by 4 percentage points in the median, but by 19 to 28 in copper, TiN and AuAl₂, and in an earlier test by 38 in VN."}, "notes": ["The spectrum is that of independent particles, without local fields or spin–orbit coupling. The free electrons' damping isn't calculated, but taken as 0.1 eV. The transitions between bands are smeared by 0.1 eV, and their lifetimes, which would smooth peaks and dips, are left out.", "A reflectance is a flat surface's at normal incidence, and the colour is that of its mirror reflection in daylight. They and ε are means over polarisations. The film is free-standing and has that mean ε, and the sunlight is AM1.5G. The sphere is far smaller than the wavelength, and a value for a range is a mean over photon energy. The dip is the lowest clear local minimum from 390 to 750 nm, and its place is only rough.", "The lowest plasmon is taken as the first energy at which ε₁ rises through zero with an ε₂ under 2, or under 5 if that zero is sharp. The strongest peak of energy loss can lie far higher. Over 8 eV ε₁ often grazes zero, so the plasmon can be many eV wide, and another zero could have counted. Its energy hasn't been tested against measurement."], "values": {"unscreened_plasma_energy_of_free_electrons_eV": 2.11, "least_unscreened_plasma_energy_over_polarisations_eV": 1.59, "polarisation_of_plasmon_and_onset": "in the direction in which the crystal conducts best", "lowest_plasmon_eV": 21.97, "interband_onset_eV": null, "reflectance_percent": {"450 nm": 46, "550 nm": 44, "633 nm": 45, "650 nm": 45}, "permittivity_at_633_nm": {"ε1": 11, "ε2": 16}, "dip_in_reflectance": {"wavelength_nm": 570, "reflectance_percent": 44}, "interband_ε2": {"0.5 eV": 40, "0.75 eV": 32, "1 eV": 21, "1.25 eV": 21, "1.5 eV": 20, "2 eV": 15, "3 eV": 18, "5 eV": 16}, "colour_CIELAB": {"L*": 73, "a*": 0, "b*": -2, "C*": 2}, "sunlight_absorbed_by_an_opaque_piece_percent": 52, "daylight_through_a_10_nm_film_percent": 26, "width_of_hyperbolic_range_eV": 0.0, "absorption_of_a_small_sphere_in_water_um2_per_um3": {"400 to 700 nm": 8.7, "700 to 1350 nm": 4.5}, "mean_interband_ε2_from_800_to_2500_nm": 26}, "structure": {"cell": {"a": 13.417, "b": 3.273, "c": 9.669, "beta": 124.75}, "sites": [["Mo", "4i", 0.1493, 0, 0.3657], ["Mo", "4i", 0.2518, 0, 0.128], ["As", "4i", 0.0868, 0, 0.8152], ["As", "4i", 0.3709, 0, 0.4532], ["As", "4i", 0.3953, 0, 0.8709]], "relaxed_in": "r²SCAN", "starting_structure": "a calculated one from the Materials Project"}, "ground_state": {"method": "r²SCAN", "program": "dft", "energy_above_hull_meV_per_atom": 0, "magnetic_order": "none"}, "notes_on_the_results": {"notes": ["The free electrons' plasma energy is 2.11 eV (2.5 nearly perpendicular to the bc plane, 2.2 at 7° from c and 1.6 along b). The plasmon is given for light polarised in the direction in which the crystal conducts best. That polarisation's ε₁ first rises through zero at 0.33 eV, but with an ε₂ of 61 that is too damped to count as a plasmon. The lowest zero that is sharp, or has little loss, is the plasmon at 21.97 eV.", "Up to 8 eV, the mean ε₂ of the transitions between bands has a local peak of 20 at 4.2 eV. For light polarised in the direction in which the crystal conducts best, the ε₂ of the transitions between bands is already over 1 at 0.3 eV, the lowest energy that is looked at, so no onset is given. A clear window, in which it stays under 1 just above the plasmon, is looked for only where the plasmon lies under 5 eV.", "The absorption of a small sphere of it in water has no strong, clear peak between 0.5 and 5 eV, but rises to 34 μm² per μm³ by 5 eV. The sphere's plasmon needs ε₁ near −3.5 and a small ε₂.", "From 4.16 eV to 4.95 eV, ε₁ is negative for one polarisation and positive for another, and that is the widest of several such stretches. But to count as hyperbolic it has to be larger in size than ε₂ in both, and no such range is 0.05 eV wide. Within that stretch it comes nearest at 4.64 eV, where ε is −4.4 + 18i at 6° from c and 4.7 + 20i nearly perpendicular to the bc plane."]}, "run_times": {"this_property": ["r²SCAN single point with independent-particle optics (10 atoms, 400 k-points, 72 empty bands): 14 min on 16 vCPUs (AMD EPYC)."]}}